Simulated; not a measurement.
{"formula": "PdAu", "space_group": "P4/mmm", "property": "plasma frequency and Fermi velocity", "method": {"name": "r²SCAN", "program": "The DFT code and BoltzTraP2 26.3.1", "known_error": "In our tests on 28 metals, its plasma frequencies missed the measured ones by 13% in the median and were mostly too high, most of all in the magnets Fe and FeSn, at 1.7 and 2.6 times the measured."}, "notes": ["BoltzTraP2 interpolated the bands from 531 irreducible k-points. The sums over the Fermi surface are at 300 K, without spin–orbit coupling. The plasma frequency is Drude's, unscreened. All electrons are taken to have one mean free path λ, which isn't calculated. Correlations that make electrons heavier are left out."], "caution": "The crystal's structure or ground state is in some doubt; see the notes after the results.", "structure": {"cell": {"a": 2.842, "c": 4.002}, "sites": [["Pd", "1a", 0, 0, 0], ["Au", "1d", 0.5, 0.5, 0.5]], "relaxed_in": "r²SCAN", "starting_structure": "a calculated one from the Alexandria database"}, "values": {"plasma_frequency_eV": 6.59, "rms_fermi_velocity_1e5_m_per_s": 7.61, "resistivity_times_mean_free_path_1e-16_ohm_m2": 9.62, "lowest_plasma_frequency_eV": 6.16, "highest_plasma_frequency_eV": 6.8, "resistivity_times_mean_free_path_along_best_axis_1e-16_ohm_m2": 8.57, "resistivity_times_mean_free_path_along_worst_axis_1e-16_ohm_m2": 12.7}, "ground_state": {"method": "r²SCAN", "program": "dft", "energy_above_hull_meV_per_atom": 16, "magnetic_order": "none"}, "notes_on_the_results": {"notes": ["The plasma frequency is 6.80 eV in the ab plane and 6.16 along c, with a root mean square of 6.59. On their own k-mesh, these sums have 0.46 states per eV and atom at the Fermi level.", "The resistivity times λ is 8.57 × 10⁻¹⁶ Ω m² in the ab plane and 12.7 along c, with a harmonic mean of 9.62.", "The remaining notes are on the crystal's structure and ground state.", "The crystal lies 16 meV per atom above another structure of this formula, one from our own calculations in space group I4_1/amd."]}, "run_times": {"this_property": ["r²SCAN single point with band energies, 3 runs (2 atoms, 1,372 k-points): from 10 s (bands at 205 k-points) to 12 s (bands at 320 k-points) on 4 vCPUs (Intel Xeon), summing to 32 s.", "BoltzTraP2, band interpolation and Boltzmann transport, 2 runs (2 atoms, 6 bands): 18 s (205 irreducible k-points) and 22 s (531 irreducible k-points) on 4 vCPUs (AMD EPYC).", "Together these used 4.8 vCPU-minutes."]}}